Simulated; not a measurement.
{"formula": "C14H28CoN2O12", "space_group": "P-1", "property": "Bader charges", "method": {"name": "r²SCAN+U+rVV10 (U = 2.3 eV on Co), with Bader's analysis of the density", "program": "our DFT code", "known_error": "In our tests on over 100 crystals, our DFT code's and VASP's mean charges of an element differed by 0.01 e in the median, and by about 0.3 e at most, in perchlorates, where our DFT code's match a calculation with all the electrons."}, "notes": ["Sites are numbered by element in the order of the structure's list, and are given only where an element's atoms differ by 0.05 e or more.", "A Bader charge is not an oxidation state: in a salt it's usually smaller, and in an alloy it also counts how the atoms share the space.", "Our own script averages the atoms' charges, and gives any maximum of the density on a bond between two like atoms of a non-metal or metalloid to those atoms.", "The remaining notes are on the crystal's structure and ground state.", "In our tests on oxides, the gap in r²SCAN with a U missed measured ones by 0.5 eV on average, and was about as often too wide as too narrow.", "r²SCAN+U+rVV10 can choose the wrong magnetic order, or give one to a crystal that really has none."], "caution": "The crystal's structure or ground state is in some doubt; see the notes after the results.", "structure": {"cell": {"a": 6.863, "b": 7.685, "c": 9.737, "alpha": 79.44, "beta": 87.6, "gamma": 71.03}, "sites": [["N", "2i", 0.0417, 0.8069, 0.1898], ["H", "2i", 0.0631, -0.0206, 0.6969], ["H", "2i", 0.094, 0.1806, 0.4775], ["H", "2i", 0.114, 0.3525, 0.3026], ["H", "2i", 0.1375, 0.5759, 0.0937], ["H", "2i", 0.2422, 0.1934, 0.0178], ["H", "2i", 0.2464, 0.0865, 0.1718], ["H", "2i", 0.303, 0.7646, 0.868], ["H", "2i", 0.3974, 0.8112, 0.9999], ["H", "2i", 0.3595, 0.4049, 0.5873], ["H", "2i", 0.3726, 0.3854, 0.8407], ["H", "2i", 0.4158, 0.902, 0.4046], ["H", "2i", 0.3906, 0.6228, 0.3652], ["H", "2i", 0.4373, 0.176, 0.8134], ["H", "2i", 0.5082, 0.0548, 0.334], ["Co", "1a", 0, 0, 0], ["C", "2i", 0.0097, 0.5637, 0.4353], ["C", "2i", 0.0209, 0.1292, 0.6916], ["C", "2i", 0.0385, 0.2441, 0.5682], ["C", "2i", 0.0755, 0.4982, 0.3107], ["C", "2i", 0.0892, 0.6231, 0.1919], ["C", "2i", 0.3991, 0.6425, 0.6492], ["C", "2i", 0.4745, 0.4765, 0.5756], ["O", "2i", 0.1539, 0.1554, 0.0919], ["O", "2i", 0.2832, 0.8582, 0.9307], ["O", "2i", 0.3423, 0.6085, 0.7739], ["O", "2i", 0.3978, 0.8016, 0.5868], ["O", "2i", 0.3986, 0.2528, 0.8865], ["O", "2i", 0.4331, 0.9729, 0.3128]], "relaxed_in": "r²SCAN+U+rVV10 (U = 2.3 eV on Co)", "starting_structure": "a measured one from the Crystallography Open Database"}, "values": {"mean_charges_e": {"N": -1.34, "H": 0.4, "Co": 1.44, "C": 0.39, "O": -1.28}, "charges_of_unlike_sites_e": {"H1": 0.1, "H2": 0.08, "H3": 0.09, "H4": 0.1, "H5": 0.64, "H6": 0.63, "H7": 0.65, "H8": 0.64, "H9": 0.04, "H10": 0.64, "H11": 0.63, "H12": 0.04, "H13": 0.63, "H14": 0.64, "C1": -0.02, "C2": 0.55, "C3": -0.02, "C4": -0.01, "C5": 0.55, "C6": 1.71, "C7": 0.0}, "mean_basin_volumes_Å3": {"N": 12.6, "H": 3.5, "Co": 9.2, "C": 8.8, "O": 17.7}}, "ground_state": {"method": "r²SCAN+U+rVV10", "program": "our DFT code", "energy_above_hull_meV_per_atom": 94, "magnetic_order": "ferromagnetic", "kind_of_order_is_decided_in_this_method": false}, "notes_on_the_results": {"notes": ["The remaining notes are on the crystal's structure and ground state.", "Its volume ends 7% smaller than in the measured structure from which it began. The calculation leaves out thermal and zero-point expansion.", "The lowest calculated mixture of competing phases rests on the fitted energy of Co, with which that metal's compounds are usually off by 0.1 eV for each of its atoms, and seldom by over 0.3. Alloys and other metal-rich compounds of Co are left out in r²SCAN+U+rVV10, and one of them might lower the mixture.", "The magnetic order is undecided, since the lowest states are too close to rank with confidence."]}, "run_times": {"this_property": ["Our DFT code, r²SCAN+U+rVV10 single point with Bader charges (57 atoms, 96 k-points, spin-polarised): 2.2 min on 16 vCPUs (AMD EPYC)."]}}